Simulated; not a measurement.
{"formula": "Rb4Y3USe8", "space_group": "R-3m", "property": "band gap", "method": {"name": "HSE06, without phonons or spin–orbit coupling", "program": "dft", "known_error": "We have no test on such magnets, and in our tests on four magnetic dioxides of actinides HSE06 missed the measured gap by 0.3 eV on average."}, "notes": ["Whether the gap is direct is left open, since the calculated cell is nearly 4 copies of a smaller one, whose bands it folds together.", "HSE06 with spin–orbit coupling isn't set up here for magnets.", "Spin–orbit coupling, which is left out, splits a partly filled f shell, and may change this gap markedly.", "The remaining notes are on the crystal's structure and ground state.", "A partly filled 5f shell has several states in r²SCAN, and a calculation can end in one that is up to 0.1 eV per atom above the lowest, with another gap and another ranking of the magnetic orders.", "The ground state's moments on uranium are the spins alone, without the orbital moments that spin–orbit coupling brings. The real moments on uranium, and their order, may be quite different, or they may vanish.", "r²SCAN puts the filled 5f levels of uranium too high and the empty ones too low, so the real gap may be much wider than r²SCAN's.", "The ground state's two gaps alone don't show whether spin–orbit coupling has inverted the bands.", "r²SCAN+rVV10 can choose the wrong magnetic order, or give one to a crystal that really has none."], "caution": "Some of these results are doubtful; see the notes after them.", "values": {"band_gap_eV": 1.1, "gap_type": null, "least_direct_gap_eV": null, "band_gap_with_spin_orbit_eV": null}, "structure": {"cell": {"a": 8.462, "c": 23.723}, "sites": [["Rb", "3a", 0, 0, 0], ["Rb", "9e", 0.5, 0, 0], ["Y", "9d", 0.5, 0, 0.5], ["U", "3b", 0, 0, 0.5], ["Se", "6c", 0, 0, 0.2324], ["Se", "18h", 0.1637, 0.8363, 0.1001]], "relaxed_in": "r²SCAN+rVV10", "starting_structure": "a calculated one from the Alexandria database"}, "ground_state": {"method": "r²SCAN+rVV10", "program": "dft", "energy_above_hull_meV_per_atom": 6, "band_gap_eV": 0.23, "band_gap_with_spin_orbit_eV": 0.07, "magnetic_order": "ferromagnetic", "kind_of_order_is_decided_in_this_method": false}, "notes_on_the_results": {"notes": ["HSE06's state is the lower of two that were found with the d or f orbitals filled differently, by 2 meV per atom.", "The remaining notes are on the crystal's structure and ground state.", "The magnetic order is undecided, since the lowest states are too close to rank with confidence. The spins lie 8.5 Å or more apart and hardly couple, so they would be paramagnetic at all but the lowest temperatures.", "The gap depends on the order: in r²SCAN+rVV10 and on the same k-points, another state, with opposed spins and no net moment, has a gap that is 0.07 eV wider."]}, "run_times": {"this_property": ["HSE06 single point with band energies, 2 runs (16 atoms, 16 k-points, bands at 2 k-points, spin-polarised): 3.8 to 4.9 min each on 16 vCPUs (Intel Xeon).", "PBEsol+U single point, 2 runs (16 atoms, 9 k-points, spin-polarised): 22 to 64 s each on 4 vCPUs (Intel Xeon).", "PBEsol+U search for the lowest filling of the orbitals (16 atoms, 9 k-points, spin-polarised, light settings): 2.2 min on 4 vCPUs (Intel Xeon).", "Together these used 2.6 vCPU-hours."]}}